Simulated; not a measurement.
{"formula": "Ti3Pt4", "space_group": "R-3", "property": "optical response and colour of a metal", "method": {"name": "r²SCAN", "program": "dft", "known_error": "In our tests on 21 metals, its reflectance near 633 nm missed the measured one by 4 percentage points in the median, but by 19 to 28 in copper, TiN and AuAl₂, and in an earlier test by 38 in VN."}, "notes": ["The spectrum is that of independent particles, without local fields or spin–orbit coupling. The free electrons' damping isn't calculated, but taken as 0.1 eV. The transitions between bands are smeared by 0.1 eV, and their lifetimes, which would smooth peaks and dips, are left out.", "A reflectance is a flat surface's at normal incidence, and the colour is that of its mirror reflection in daylight. They and ε are means over polarisations. The film is free-standing and has that mean ε, and the sunlight is AM1.5G. The sphere is far smaller than the wavelength, and a value for a range is a mean over photon energy. The dip is the lowest clear local minimum from 390 to 750 nm, and its place is only rough.", "The lowest plasmon is taken as the first energy at which ε₁ rises through zero with an ε₂ under 2, or under 5 if that zero is sharp. The strongest peak of energy loss can lie far higher. Over 8 eV ε₁ often grazes zero, so the plasmon can be many eV wide, and another zero could have counted. Its energy hasn't been tested against measurement."], "structure": {"cell": {"a": 11.871, "c": 5.403}, "sites": [["Ti", "18f", 0.0455, 0.2212, 0.2162], ["Pt", "3a", 0, 0, 0], ["Pt", "3b", 0, 0, 0.5], ["Pt", "18f", 0.0528, 0.2647, 0.7014]], "relaxed_in": "r²SCAN", "starting_structure": "a calculated one from the Alexandria database"}, "values": {"unscreened_plasma_energy_of_free_electrons_eV": 2.36, "least_unscreened_plasma_energy_over_polarisations_eV": 2.09, "polarisation_of_plasmon_and_onset": "along c", "lowest_plasmon_eV": 12.03, "interband_onset_eV": null, "reflectance_percent": {"450 nm": 51, "550 nm": 52, "633 nm": 53, "650 nm": 54}, "permittivity_at_633_nm": {"ε1": 4.0, "ε2": 23}, "dip_in_reflectance": {"wavelength_nm": 410, "reflectance_percent": 49}, "interband_ε2": {"0.5 eV": 78, "0.75 eV": 53, "1 eV": 40, "1.25 eV": 39, "1.5 eV": 30, "2 eV": 23, "3 eV": 18, "5 eV": 11}, "colour_CIELAB": {"L*": 77, "a*": 0, "b*": 1, "C*": 1}, "sunlight_absorbed_by_an_opaque_piece_percent": 43, "daylight_through_a_10_nm_film_percent": 20, "width_of_hyperbolic_range_eV": 0.0, "absorption_of_a_small_sphere_in_water_um2_per_um3": {"400 to 700 nm": 11, "700 to 1350 nm": 4.2}, "mean_interband_ε2_from_800_to_2500_nm": 45}, "ground_state": {"method": "r²SCAN", "program": "dft", "energy_above_hull_meV_per_atom": 56, "magnetic_order": "none"}, "notes_on_the_results": {"notes": ["The free electrons' plasma energy is 2.36 eV (2.1 across c and 2.8 along c). The plasmon is given for light polarised along c, where the crystal conducts best. That polarisation's ε₁ first rises through zero at 0.87 eV, but with an ε₂ of 32 that is too damped to count as a plasmon. The lowest zero that is sharp, or has little loss, is the plasmon at 12.03 eV.", "For light polarised along c, the ε₂ of the transitions between bands is already over 1 at 0.3 eV, the lowest energy that is looked at, so no onset is given. A clear window, in which it stays under 1 just above the plasmon, is looked for only where the plasmon lies under 5 eV.", "At 633 nm, depending on the polarisation, it reflects 54% across c and 52% along c, a contrast of 2 points.", "The absorption of a small sphere of it in water has no strong, clear peak between 0.5 and 5 eV, but rises to 46 μm² per μm³ by 5 eV. The sphere's plasmon needs ε₁ near −3.5 and a small ε₂.", "From 0.3 eV, the lowest energy that is looked at, to 0.87 eV, ε₁ is negative for one polarisation and positive for another, and that is the widest of several such stretches. But to count as hyperbolic it has to be larger in size than ε₂ in both, and no such range is 0.05 eV wide. Within that stretch it comes nearest at 0.47 eV, where ε is 13 + 89i across c and −25 + 80i along c."]}, "run_times": {"this_property": ["r²SCAN single point with independent-particle optics (14 atoms, 320 k-points, 246 bands, k·p interpolation between the k-points): 84 s on 16 vCPUs (Intel Xeon)."]}}